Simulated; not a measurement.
{"property": "XPS core-level shifts at a defect", "host": "silicon", "formula": "Si", "space_group": "Fd-3m", "defect": "an interstitial Pt", "symbol": "Pt_i(0)", "charge": 0, "series": ["Core-level shifts of the host's atoms around an interstitial guest in silicon"], "method": "Every value is calculated by DFT, and not measured, in the plane-wave PAW program VASP 6.6.1. The cell has 216 sites, on a lattice from r²SCAN in our DFT code, with one mean-value k-point, a cutoff of 320 eV and the PAW files Pt and Si_GW. The start is the lowest state of this charge in an earlier search of many sites, shapes and spins, in r²SCAN and HSE06. Its relaxation is in the meta-GGA r²SCAN, as a closed shell. That state's bonds, charges and core levels are used to choose at most three atoms, within 5.5 Å of the defect. On that structure, r²SCAN, the screened hybrid HSE06 and the GGA PBEsol give each one's binding energy as the difference of two total energies (ΔSCF), without and with a whole core hole. Its electron leaves the cell, the valence electrons relax, and the atoms and the other core electrons are held. The hole has no spin, and there is no spin–orbit coupling. Such an energy holds a constant of the PAW file, so only its shift is given, from a reference in the same supercell. Our own code aligns each cell with the perfect one by its far atoms' core levels, and takes out the potential of a charged defect's images, as Kumagai and Oba's point charges (Phys. Rev. B 89, 195205) in the crystal's calculated static permittivity. The warm-ups start from neutral atoms' density, which in a charged cell draws a harmless warning from VASP's mixer (BRMIX).", "definitions": "A positive shift is to a higher binding energy. It's that between two peaks of one sample, with one Fermi level, in the limit of few defects. A defect that moves the Fermi level also moves all the peaks together, which isn't counted. A charged defect's own potential is counted, with no screening by free carriers or by a nearby defect of the other sign. The initial-state part is from the Kohn–Sham core level in the ground state, and the screening part is the rest, which is negative where the electrons screen the hole better than at the reference. The final state is the one that an SCF with a closed shell reached, and there are no satellites, widths or intensities. Few atoms lie beside a dilute defect, so a shift doesn't show that its peak could be seen. A small v is a vacancy.", "lab_check": "This method missed its lab check, whose mark was a mean miss of 25%. On 36 shifts of a host's atom with one or two known bonds changed, r²SCAN's mean miss was 0.63 eV, or 56% of the measured shifts' mean size (59% in HSE06 and 52% in PBEsol). Of the 34 that were measured at 0.3 eV or more, it gave 33 the right sign and 1 almost no shift, but it gave the smaller shift of Si–H in silicon the wrong sign. All are lines of O, C, Si, Ge or As, so no metal's line was checked, and none was measured at a lone defect in a bulk crystal. They are of the same bond at a surface, at an interface or in a film, where its strain, screening and charge differ. Our shift was too large in 13 of the 14 where our defect was charged (mostly O–H), and too small in 15 of the 22 where it was neutral. On 6 shifts between two forms of a guest, mostly in heavily doped or implanted samples, r²SCAN's mean miss was 2.55 eV (89%), with every sign right. Most of that miss is from two shifts in SiO₂ between forms of opposite charge, which it made about 2.5 times too large.", "known_error": "In our tests in r²SCAN, a cell about twice as large moved 35 shifts at 16 charged defects by a mean 0.02 eV (1.5% of their mean size) and at most 0.08, and 12 shifts at 6 neutral ones by a mean 0.04 eV (6%) and at most 0.15, at a deep defect in silicon. A cutoff of 600 eV with harder PAW files for the light elements moved 20 shifts by a mean 0.01 eV (0.7%). Like atoms' core levels in the perfect cells differ by up to 0.04 eV, and mostly by under 0.01, so a shift of under 0.1 eV means little. Searching 47 defects again, with three times the random moves, found a state that was over 0.1 eV lower at 5 of their 154 stable charges (3%), all in oxides.", "notes": ["Of the reference Pt_Si(0): In the search for starts, another spin was too close to this closed shell to tell which is lower.", "With one k-point, atoms that should be alike beside a deep defect in silicon can differ in their places and shifts, and the most shifted of them is the one given. ", "In our tests on a few gas molecules, the frozen core of this PAW file for Si made Si 2p shifts about 10% larger than all-electron ΔSCF's in PySCF with bonds to F or Cl, and about 20% with bonds to O."], "lines": [{"line": "Pt 4f", "atom": "Pt1", "which": "the defect's own Pt", "neighbours_in_r²SCAN": "6 Si at 2.40 to 2.41 Å", "against": "the line of Pt_Si(0) in the same crystal", "no_value": {"r²SCAN": "Its reference gave no value. With the core hole, the far atoms feel about half of the usual charge or less, by a rough test of ours. So unless a filled defect level is only polarised, the valence band may have given the defect much of an electron, leaving a hole spread over the cell, whose energy this cell can't give."}}, {"line": "Si 2p", "atom": "Si3", "which": "the Si whose bonds the defect changes most, or one of several such, which is on or near a site of its own, 2.4 Å from the nearest part of the defect", "neighbours_in_r²SCAN": "4 Si at 2.31 to 2.52 Å and 1 Pt at 2.40 Å", "against": "the line of Si in the perfect crystal", "shift_eV": {"r²SCAN": 0.1, "HSE06": 0.09, "PBEsol": 0.09}, "agreement_between_methods": "The three methods agree that it's within 0.1 eV of zero. They span 0.01 eV.", "parts_in_r²SCAN_eV": {"initial_state": 0.19, "screening": -0.09}, "alignment_and_images_included_in_r²SCAN_eV": 0.05, "reference_sites_in_r²SCAN": [{"neighbours": "4 Si at 2.36 Å"}]}], "structure_in_r²SCAN": {"shape": "One Pt lies between the sites, with 6 Si at 2.40 to 2.41 Å.", "largest_force_eV_per_Å": 0.02, "triplet_above_the_closed_shell_at_this_structure_and_k_point_eV": 0.92, "nearest_and_most_shifted_atoms": {"columns": "atom, x, y and z (Å from the defect's middle), and initial-state shift (eV; Pt 4f and Si 2p) from its own site in the perfect crystal, or for one of the defect's own atoms from its reference", "rows": ["Pt1 0.000 0.000 0.000 -0.58", "Si2 0.729 -2.156 0.747 +0.19", "Si3 -2.160 0.737 0.746 +0.19", "Si4 2.188 -0.689 -0.711 +0.19", "Si5 0.740 0.748 -2.162 +0.17", "Si6 -0.697 2.192 -0.709 +0.19", "Si7 -0.709 -0.701 2.192 +0.17", "Si8 -1.998 -1.992 -1.996 +0.07", "Si9 2.030 2.036 2.032 +0.06", "Si10 -0.662 -3.422 -0.658 -0.03", "Si11 -0.660 -0.653 -3.425 -0.03", "Si12 -3.427 -0.655 -0.658 -0.03", "Si13 3.457 0.699 0.693 -0.03", "Si14 0.691 0.698 3.459 -0.03", "Si15 0.692 3.462 0.693 -0.03", "Si16 3.438 -2.076 -2.077 +0.05"]}, "references": {"Pt_Si(0)": "One Pt lies on a 4-fold site of Si, with 4 Si at 2.33 to 2.35 Å."}, "primitive_cell_Å": ["0.0000 2.7221 -2.7221", "-2.7221 -2.7221 0.0000", "0.0000 2.7221 2.7221"], "supercell_matrix": [[-3, -6, -3], [-3, 0, 3], [-3, 0, -3]], "nearest_image_Å": 16.3}, "run_times": ["r²SCAN relaxation in VASP, with core levels and a triplet's single point, 2 runs (216 to 217 atoms): 545 to 749 s each on 16 vCPUs (AMD EPYC, Intel Xeon).", "r²SCAN relaxation of the perfect cell in VASP, with core levels and Bader charges (216 atoms): 466 s on 16 vCPUs (AMD EPYC).", "r²SCAN single point in VASP, and its Bader charges in critic2 (216 atoms): 447 s on 16 vCPUs (Intel Xeon).", "r²SCAN single points without a core hole and with each, in VASP, from a semilocal warm-up, 3 runs (216 to 217 atoms): 386 to 1,059 s each on 16 vCPUs (AMD EPYC, Intel Xeon).", "HSE06 single point without a core hole, in VASP, from a semilocal warm-up, 2 runs (216 to 217 atoms): 1,251 to 1,488 s each on 16 vCPUs (AMD EPYC).", "HSE06 single point with a core hole, in VASP, from a semilocal warm-up, 2 runs (216 to 217 atoms): 870 to 1,260 s each on 16 vCPUs (AMD EPYC).", "PBEsol single points without a core hole and with each, in VASP, from a semilocal warm-up, 2 runs (216 to 217 atoms): 297 to 1,051 s each on 16 vCPUs (AMD EPYC, Intel Xeon).", "PBEsol single point without a core hole, in VASP, from a semilocal warm-up (216 atoms): 156 s on 16 vCPUs (AMD EPYC)."]}